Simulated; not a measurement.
{"formula": "Mn3Cr2Ti(PO4)6", "space_group": "P1", "property": "effective masses", "method": {"name": "r²SCAN+U without spin–orbit coupling or phonons, as the bare bands' conductivity masses, averaged over each edge's carriers at 300 K", "program": "The DFT code and BoltzTraP2 26.3.1"}, "notes": ["A carrier's mass is the harmonic mean over directions.", "The distance to the next band is the least at one k-point, among the states within 0.1 eV of the edge.", "A density-of-states mass is that of one band with both spins which would hold as many carriers.", "The moments are held in their order, which a real crystal may have lost at 300 K. Another order, even of nearly the same energy, can halve or double a heavy mass.", "Values are capped at 50 mₑ. A heavier mass is only rough, and the interpolation's noise can make it far too light.", "These masses can depend strongly on the U, and with the same U two codes differed by a quarter in one of our tests. Real carriers in such a crystal may hop as small polarons, which are left out.", "Coordinates of k are in the reciprocal axes of the conventional cell.", "The remaining notes are on the crystal's structure and ground state.", "In our tests on oxides, the gap in r²SCAN with a U missed measured ones by 0.5 eV on average, and was about as often too wide as too narrow.", "r²SCAN+U can choose the wrong magnetic order, or give one to a crystal that really has none.", "With a U, an order of the d orbitals can distort a crystal far more than it really does."], "caution": "Some of these results are doubtful; see the notes after them.", "structure": {"cell": {"a": 8.261, "b": 8.263, "c": 8.389, "alpha": 62.34, "beta": 62.18, "gamma": 62.42}, "sites": [["Mn", "1a", 0, 0, 0], ["Mn", "1a", 0.2067, 0.2034, 0.2058], ["Mn", "1a", 0.7016, 0.7142, 0.7076], ["Cr", "1a", 0.3495, 0.3555, 0.352], ["Cr", "1a", 0.852, 0.8526, 0.8514], ["Ti", "1a", 0.501, 0.4996, 0.498], ["P", "1a", 0.0972, 0.7978, 0.4039], ["P", "1a", 0.3035, 0.5988, 0.9029], ["P", "1a", 0.4017, 0.0998, 0.7896], ["P", "1a", 0.5982, 0.9086, 0.2976], ["P", "1a", 0.8027, 0.4043, 0.102], ["P", "1a", 0.8998, 0.3112, 0.6035], ["O", "1a", 0.0316, 0.8171, 0.2566], ["O", "1a", 0.1038, 0.2983, 0.4565], ["O", "1a", 0.1038, 0.7472, 0.901], ["O", "1a", 0.1685, 0.9585, 0.3577], ["O", "1a", 0.2565, 0.0301, 0.8055], ["O", "1a", 0.2582, 0.5931, 0.4289], ["O", "1a", 0.282, 0.4448, 0.1052], ["O", "1a", 0.3553, 0.1704, 0.9458], ["O", "1a", 0.3719, 0.5161, 0.7429], ["O", "1a", 0.4309, 0.2586, 0.5861], ["O", "1a", 0.4356, 0.1107, 0.2799], ["O", "1a", 0.4584, 0.6696, 0.8713], ["O", "1a", 0.5146, 0.7466, 0.3653], ["O", "1a", 0.5962, 0.4275, 0.2593], ["O", "1a", 0.6083, 0.9429, 0.7798], ["O", "1a", 0.6676, 0.8825, 0.446], ["O", "1a", 0.7429, 0.9094, 0.0981], ["O", "1a", 0.7471, 0.3739, 0.5114], ["O", "1a", 0.7937, 0.6093, 0.9581], ["O", "1a", 0.8248, 0.2603, 0.0282], ["O", "1a", 0.8467, 0.4693, 0.6798], ["O", "1a", 0.8971, 0.1109, 0.7469], ["O", "1a", 0.9453, 0.7843, 0.6082], ["O", "1a", 0.9621, 0.3452, 0.1804]], "relaxed_in": "r²SCAN+U (U = 1.7 eV on Mn, 1 eV on Cr and 1.4 eV on Ti)", "starting_structure": "a calculated one from the Materials Project"}, "values": {"electron_mass_mₑ": 1.9, "electron_masses_by_direction_mₑ": {"at 3° from [11−1]": 0.97, "at 4° from c": 3.0, "at 5° from [1−10]": 4.1}, "electron_density_of_states_mass_mₑ": 1.4, "effective_density_of_conduction_states_at_300_K_per_cm3": 4.1e+19, "conduction_bottom_at": "zone-boundary point k = (0.5, 0.5, 0)", "distance_to_the_next_conduction_band_of_its_spin_eV": 0.44, "distance_to_the_conduction_bottom_of_the_other_spin_eV": 0.71, "hole_mass_mₑ": "over 50", "hole_masses_by_direction_mₑ": {"at 7° from [1−1−1]": 31, "at 4° from [11−1]": "over 50", "at 6° from [1−11]": "over 50"}, "hole_density_of_states_mass_mₑ": 13, "effective_density_of_valence_states_at_300_K_per_cm3": 1.1e+21, "valence_top_at": "zone-boundary point k = (0, 0.5, 0)", "distance_to_the_next_valence_band_of_its_spin_eV": 0.06, "distance_to_the_valence_top_of_the_other_spin_eV": 1.58}, "ground_state": {"method": "r²SCAN+U", "program": "dft", "energy_above_hull_meV_per_atom": 89, "magnetic_order": "ferrimagnetic", "kind_of_order_is_decided_in_this_method": false}, "notes_on_the_results": {"notes": ["Holes, whose edge lies at the zone-boundary point k = (0, 0.5, 0): 31.3 mₑ at 7° from [1−1−1], 55 at 4° from [11−1] and 180 at 6° from [1−11], with a harmonic mean of 54. Their density-of-states mass, that of one band with both spins which would hold as many carriers as all their valleys do, is 12.7 mₑ. At the edge's own wavevector, the next band of its spin lies 0.10 eV lower. Among the states within 0.1 eV of the edge, that vertical distance falls to about 0.06 eV. The other spin's edge lies about 1.58 eV lower.", "HSE06 puts the valence top at zone-boundary point k = (0, 0, 0.5), so the holes' masses may differ from these.", "The gap of these bands, 0.13 eV, is well under HSE06's, 1.37, but HSE06 can overstate the gaps of such compounds, so either may be the nearer.", "The real crystal may be a metal, without these band edges.", "The remaining notes are on the crystal's structure and ground state.", "The crystal's relaxation began in space group R3 with 36 atoms in the primitive cell, and didn't keep that symmetry.", "The magnetic order is undecided, since the lowest states are too close to rank with confidence.", "The gap depends on the order: in r²SCAN+U and on the same k-points, another state, with opposed spins and no net moment, has a gap that is 0.08 eV wider."], "on_the_method": {"known_error": "We have no test on magnets or on bands as narrow as its holes', whose masses depend strongly on the functional and the U, and whose real carriers often hop as small polarons."}}, "run_times": {"this_property": ["r²SCAN+U single point with band energies, 5 runs (36 atoms, 6×6×6 k-mesh, spin-polarised): from 3.4 min (bands at 63 k-points) to 7.4 min (bands at 320 k-points) on 16 vCPUs (AMD EPYC), summing to 29 min.", "BoltzTraP2, band interpolation and Boltzmann transport (36 atoms, 4 bands, 583 irreducible k-points): 6 s on 4 vCPUs (AMD EPYC).", "Together these used 7.9 vCPU-hours."]}}